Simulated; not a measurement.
{"formula": "VNiAl2", "space_group": "P4/mmm", "property": "relaxed structure and formation energy", "method": {"name": "r²SCAN", "program": "dft", "known_error": "On magnetic metals in our tests, it missed measured formation enthalpies by 0.08 eV per atom and volumes by 2% on average. Its competing phases and elements may have used any of our builds. Put on one zero, their energies agreed within 0.13 meV per atom in nine of ten, but about one magnetic run in fifty ended in another state."}, "notes": ["A learned potential took the relaxation's first steps, and DFT finished it. No distortion of lower symmetry was looked for, except any that an order of spins or orbitals brings, so the crystal may be unstable against one.", "In our tests the cohesive energies of 22 transition metals missed by 0.4 eV per atom on average, and a compound carries its elements' errors in proportion.", "The states at the Fermi level are averaged over about 0.1 eV.", "The formation energy is relative to bcc V, ferromagnetic fcc Ni and fcc Al.", "Our list of phases has no other structure of this formula, so none was compared."], "caution": "Some of these results are doubtful; see the notes after them.", "values": {"formation_energy_eV_per_atom": -0.496, "energy_above_hull_meV_per_atom": 20, "cohesive_energy_eV_per_atom": 4.62, "band_gap_eV": 0.0, "states_at_fermi_level_per_eV_per_atom": 0.37, "unenhanced_sommerfeld_coefficient_mJ_per_K2_per_mol_of_atoms": 0.88, "density_g_per_cm3": 5.16, "volume_Å3_per_atom": 13.16, "magnetic_order": "antiferromagnetic", "kind_of_order_is_decided_in_this_method": true, "net_moment_μB_per_formula_unit": 0.0, "dimensions_of_bonding": 3, "is_polar": false, "nearest_neighbours_Å": {"Ni–Al": 2.47, "V–V": 2.74}, "neighbours": {"V": "4 V at 2.74 Å and 8 Al at 2.77 Å [cuboctahedron]", "Ni": "8 Al at 2.47 Å and 4 Ni at 2.74 Å [distorted cuboctahedron]", "Al": "4 Ni at 2.47 Å, 4 Al at 2.74 Å and 4 V at 2.77 Å"}, "shortest_distances_of_other_pairs_Å": {"V–Ni": 3.52}, "lowest_mixture_of_other_formulas": [{"formula": "Ni3Al4", "space_group": "Ia-3d", "share_of_atoms": 0.583, "formation_energy_eV_per_atom": -0.654, "structure_is_from": "the Materials Project"}, {"formula": "VAl", "space_group": "P2_1/m", "share_of_atoms": 0.25, "formation_energy_eV_per_atom": -0.351, "structure_is_from": "OQMD"}, {"formula": "V3Al", "space_group": "Fm-3m", "share_of_atoms": 0.167, "formation_energy_eV_per_atom": -0.278, "structure_is_from": "our own calculations"}], "energy_above_that_mixture_meV_per_atom": 20}, "structure": {"cell": {"a": 2.737, "c": 7.03}, "sites": [["V", "1a", 0, 0, 0], ["Ni", "1b", 0, 0, 0.5], ["Al", "2h", 0.5, 0.5, 0.2818]], "relaxed_in": "r²SCAN", "before_relaxation": {"source": "a calculated one from the Alexandria database", "space_group": "P4/mmm", "cell": {"a": 2.754, "c": 6.953}, "sites": [["V", "1a", 0, 0, 0], ["Ni", "1b", 0, 0, 0.5], ["Al", "2h", 0.5, 0.5, 0.2766]]}}, "notes_on_the_results": {"notes": ["The hull is built from a list of measured and predicted phases of these elements, in the same method. Most of those were relaxed by a learned potential and then loosely by DFT, which in a few left the potential's cell as it was. Where a further search of such a phase's structure and magnetic order ended lower and lowers the hull, that result counts.", "The relaxed crystal is itself among the listed phases, one built by analogy with a form of MnNiAl₂.", "Only some starts reach its moments, and DFT often gives such a metal moments that the real one lacks, so this one's may not be real."]}, "run_times": {"relaxation_and_ground_state": ["The learned potential PET-OMat, first guess at the structure, which DFT may not use (4 atoms): 7 s on 4 vCPUs (Intel Xeon).", "r²SCAN single point, 22 runs: from 5 s (4 atoms, 588 k-points, light settings) to 17 s (8 atoms, 400 k-points, spin-polarised, light settings) on 4 vCPUs (AMD EPYC), summing to 3.7 min.", "r²SCAN relaxation, 2 runs (4 atoms, 726 k-points, 6 steps): 10 to 12 s each on 4 vCPUs (AMD EPYC).", "r²SCAN relaxation, 3 runs: from 7 s (8 atoms, 810 k-points, spin-polarised, 5 steps) to 11 s (4 atoms, 4,046 k-points, 5 steps) on 16 vCPUs (AMD EPYC), summing to 27 s.", "r²SCAN single point with band energies (8 atoms, 810 k-points, bands at 205 k-points, spin-polarised): 11 s on 16 vCPUs (AMD EPYC).", "Together these used 27 vCPU-minutes."]}}